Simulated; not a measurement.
{"formula": "Y3Ag2Zn7", "space_group": "R-3m", "property": "plasma frequency and Fermi velocity", "method": {"name": "r²SCAN", "program": "The DFT code and BoltzTraP2 26.3.1", "known_error": "In our tests on 28 metals, its plasma frequencies missed the measured ones by 13% in the median and were mostly too high, most of all in the magnets Fe and FeSn, at 1.7 and 2.6 times the measured."}, "notes": ["BoltzTraP2 interpolated the bands from 1794 irreducible k-points. The sums over the Fermi surface are at 300 K, without spin–orbit coupling. The plasma frequency is Drude's, unscreened. All electrons are taken to have one mean free path λ, which isn't calculated. Correlations that make electrons heavier are left out."], "values": {"plasma_frequency_eV": 4.55, "rms_fermi_velocity_1e5_m_per_s": 5.11, "resistivity_times_mean_free_path_1e-16_ohm_m2": 13.0, "lowest_plasma_frequency_eV": 3.99, "highest_plasma_frequency_eV": 4.81, "resistivity_times_mean_free_path_along_best_axis_1e-16_ohm_m2": 11.9, "resistivity_times_mean_free_path_along_worst_axis_1e-16_ohm_m2": 15.8}, "structure": {"cell": {"a": 5.411, "c": 26.126}, "sites": [["Y", "3a", 0, 0, 0], ["Y", "6c", 0, 0, 0.1411], ["Ag", "6c", 0, 0, 0.3348], ["Zn", "3b", 0, 0, 0.5], ["Zn", "18h", 0.1636, 0.8364, 0.2489]], "relaxed_in": "r²SCAN", "starting_structure": "a calculated one from the Alexandria database"}, "ground_state": {"method": "r²SCAN", "program": "dft", "energy_above_hull_meV_per_atom": 49, "magnetic_order": "none"}, "notes_on_the_results": {"notes": ["The plasma frequency is 4.81 eV in the ab plane and 3.99 along c, with a root mean square of 4.55. On their own k-mesh, these sums have 0.56 states per eV and atom at the Fermi level.", "The resistivity times λ is 11.9 × 10⁻¹⁶ Ω m² in the ab plane and 15.8 along c, with a harmonic mean of 13.0."]}, "run_times": {"this_property": ["r²SCAN single point with band energies (12 atoms, 242 k-points, bands at 48 k-points): 19 s on 4 vCPUs (AMD EPYC).", "r²SCAN single point with band energies, 9 runs (12 atoms, 242 k-points): from 14 s (bands at 98 k-points) to 36 s (bands at 663 k-points) on 16 vCPUs (AMD EPYC), summing to 3.5 min.", "BoltzTraP2, band interpolation and Boltzmann transport, 5 runs (12 atoms, 8 bands): from 4 s (290 irreducible k-points) to 28 s (1,794 irreducible k-points) on 4 vCPUs (AMD EPYC), summing to 50 s.", "Together these used 61 vCPU-minutes."]}}